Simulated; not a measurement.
{"formula": "Er4Os7Ge6", "space_group": "Im-3m", "property": "orbital make-up of the electronic states", "method": {"name": "r²SCAN, with Löwdin's projections of the states", "program": "our DFT code", "known_error": "In our tests on 61 crystals, our DFT code and VASP agreed within 0.05 eV on a centre and 1 point on a share nine times in ten, but another choice of orbitals often changes a share by 10 to 60% of itself, and typically moves a centre by 0.1 eV, or by 0.3 for an early metal's d and 0.7 for a metal's p."}, "notes": ["Our DFT code projects the states on free atoms' orbitals, made orthogonal by Löwdin's method, and our own script averages over energy, so counts and shares are approximate.", "A shell's centre is the mean energy of the middle 80% of its filled states, over all its element's atoms, and its marks are the means around their 10% and 90% points. Its count includes its share of the bonds, so a formally empty shell has one too.", "Energies are from the Fermi level, and states are counted down to −12 eV, or −17 for Er 5d, Ge 4s and Ge 4p. A shell may have gaps between its marks, so its centre is a mean and needn't be a level. Weight in a distant band can pull a mark far out, and the centre too.", "Densities of states are of both spins, and are converged to about 5%, except beside narrow peaks and in dips. Those at the Fermi level are averaged over about 0.1 eV, so beside a steep edge they take in its tail.", "The rest of the states lies in shells that aren't named, such as most elements' outer s, or in no orbital, as between the atoms. Most metals' empty p shells aren't projected on, so their neighbours' counts and shares take in part of that weight.", "The d shell of Er is wide enough to take in part of the neighbours' states, so its weight in the filled states and at the Fermi level can be too high.", "These states are calculated without spin–orbit coupling, which would split Os 5d.", "The remaining notes are on the crystal's structure and ground state.", "Er is calculated as trivalent, with its 4f electrons held in the core, so their moment and levels are left out. Its PAW file is pslibrary's, regenerated with an added f projector that was set by agreement with VASP.", "The ground state's values with spin–orbit coupling are our DFT code's without it, plus the changes that VASP finds in r²SCAN, since our DFT code can't add it with our PAW files that hold 4f electrons in the core."], "caution": "The crystal's structure or ground state is in some doubt; see the notes after the results.", "structure": {"cell": {"a": 8.288}, "sites": [["Er", "8c", 0.25, 0.25, 0.25], ["Os", "2a", 0, 0, 0], ["Os", "12d", 0.25, 0, 0.5], ["Ge", "12e", 0.3115, 0, 0]], "relaxed_in": "r²SCAN", "starting_structure": "a calculated one from the Materials Project"}, "values": {"filled_shells": {"Er 5d": {"electrons_per_atom": 2.2, "centre_eV": -3.08, "lower_mark_eV": -7.9, "upper_mark_eV": -0.6}, "Os 5d": {"electrons_per_atom": 7.1, "centre_eV": -2.37, "lower_mark_eV": -5.0, "upper_mark_eV": -0.5}, "Ge 4s": {"electrons_per_atom": 1.3, "centre_eV": -9.15, "lower_mark_eV": -10.8, "upper_mark_eV": -4.3}, "Ge 4p": {"electrons_per_atom": 2.8, "centre_eV": -3.46, "lower_mark_eV": -6.1, "upper_mark_eV": -0.9}}, "states_at_the_fermi_level_per_eV_per_atom": 0.88, "mean_states_per_eV_per_atom_in_ranges_from_the_fermi_level": {"−1.5 to 0 eV": 0.78, "−0.3 to 0 eV": 0.94, "0 to 0.3 eV": 0.64, "0 to 1.5 eV": 0.4}, "shares_at_the_fermi_level_percent": {"Os 5d": 72, "Ge 4p": 13, "Er 5d": 9, "Ge 4s": 1, "the rest": 5}, "states_at_the_fermi_level_per_eV_per_atom_of_its_element": {"Er 5d": 0.33, "Os 5d": 1.52, "Ge 4s": 0.018, "Ge 4p": 0.33}}, "ground_state": {"method": "r²SCAN", "program": "our DFT code", "energy_above_hull_meV_per_atom": 16, "magnetic_order_without_4f_moments": "none"}, "notes_on_the_results": {"notes": ["Within 1.5 eV of the Fermi level the density of states, per eV and atom and averaged over about 0.1 eV, is highest (1.33) at the lower end of that range. Within 1.5 eV of the Fermi level it is lowest (0.094) at the upper end of that range.", "The remaining notes are on the crystal's structure and ground state.", "Spin–orbit coupling takes the ground state's density of states at the Fermi level from 0.88 to 0.68 per eV per atom. So large a change may come from a sharp peak, and is then unreliable."]}, "run_times": {"this_property": ["Our DFT code, r²SCAN single point with density of states (17 atoms, 6×6×6 k-mesh, 11×11×11 k-mesh for the density of states): 22 s on 16 vCPUs (AMD EPYC)."]}}